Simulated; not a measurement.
{"formula": "AgSiTeO6", "space_group": "C2/c", "property": "surface energy and band edges", "of": {"face": "(0 1 0)", "termination": "Si, with 2 O at 0.14 Å and 2 O at 1.21 Å beneath it as cut"}, "method": {"name": "r²SCAN on a slab, with HSE06 for the band edges that are marked so", "program": "dft", "known_error": "Magnets with a gap are untested, and on ten faces of other crystals ionisation energies were on average 0.8 eV too low in r²SCAN and 0.4 eV off in HSE06, and up to 1.7 and 1.1 too low."}, "notes": ["The slab was started in the crystal's magnetic order, and no other was tried at the face.", "The band edges are the crystal's own, and leave out the face's states in the gap.", "The moments are sizes, for each element's outermost atoms, however deep those lie. Each is within a sphere whose radius is about 0.4 of its atom's shortest bond, so a change in that bond at the face changes the value by that alone.", "The cut isn't flat, but goes round some atoms.", "The cut breaks 8.4 Ag–O (2.59 Å) and 8.4 Si–O (1.81 Å) bonds per nm², for the two new faces together.", "The slab's atoms weren't shaken in DFT, so any distortion that orders the orbitals at the face may have been missed. In our tests with a U on six faces whose ions have a choice of orbitals, shaking lowered two surface energies, by 12 and 23%.", "The slab is bare and stoichiometric. A learned potential (PET-OMat) chose its cut and starting positions, from which r²SCAN relaxed it, with its middle held. A reconstruction may have been missed.", "The values leave out spin–orbit coupling.", "The remaining notes are on the crystal's structure and ground state.", "r²SCAN can choose the wrong magnetic order, or give one to a crystal that really has none."], "caution": "Some of these results are doubtful; see the notes after them.", "structure": {"cell": {"a": 4.928, "b": 8.588, "c": 9.678, "beta": 93.06}, "sites": [["Ag", "4a", 0, 0, 0], ["Si", "4e", 0, 0.3031, 0.25], ["Te", "4e", 0, 0.6387, 0.25], ["O", "8f", 0.1368, 0.4622, 0.3555], ["O", "8f", 0.1818, 0.1618, 0.3582], ["O", "8f", 0.216, 0.213, 0.8521]], "relaxed_in": "r²SCAN", "starting_structure": "a calculated one from the Alexandria database", "slab": {"atoms": 108, "thickness_A": 25.8, "surface_cell": {"a": 4.93, "b": 9.68, "gamma": 86.9}}}, "values": {"surface_energy_J_per_m2": 1.11, "ionisation_energy_eV": 6.28, "electron_affinity_eV": 5.55, "ionisation_energy_hse06_eV": 7.19, "electron_affinity_hse06_eV": 5.08, "gap_at_face_eV": 0.44, "filled_surface_states_above_valence_top_eV": 0.29, "tensile_surface_stress_averaged_over_directions_N_per_m": -1.4, "outer_atoms_move_out_from_slab_middle_A": {"Si": -0.39}, "moment_within_spheres_of_topmost_atoms_μB": {"Ag": 0.39}, "their_moment_within_spheres_in_the_crystal_μB": {"Ag": 0.49}}, "ground_state": {"method": "r²SCAN", "program": "dft", "energy_above_hull_meV_per_atom": 69, "magnetic_order": "antiferromagnetic", "kind_of_order_is_decided_in_this_method": false}, "notes_on_the_results": {"notes": ["The surface stress isn't converged with thickness: a thinner slab gives -1.1 N/m.", "The remaining notes are on the crystal's structure and ground state.", "The crystal's relaxation began in space group P-31c with 18 atoms in the primitive cell, and didn't keep that symmetry.", "The magnetic order is undecided, since the states that were compared may fill their orbitals differently.", "Against the structure on which the magnetic orders were first compared, the lowest one's relaxation strains the crystal by up to 3.0% and shifts atoms by up to 0.28 Å.", "Without a U, the gap in r²SCAN of a compound with moments on an open d shell can be several times too narrow."]}, "run_times": {"this_property": ["The learned potential PET-OMat, first guess at the structure, which DFT may not use (36 atoms): 13 s on 4 vCPUs (AMD EPYC).", "The learned potential PET-OMat, screening and relaxations of candidate slabs, 5 runs: from 9 s (at most 96 atoms) to 16 min (at most 200 atoms, 12 faces) on 16 vCPUs, summing to 25 min.", "r²SCAN relaxation in a fixed cell, 6 runs (spin-polarised, cell with vacuum): from 2.4 min (108 atoms, 9 k-points, 9 steps) to 16 min (180 atoms, 9 k-points, 9 steps) on 16 vCPUs, summing to 40 min.", "r²SCAN single point, 12 runs (spin-polarised): from 21 s (36 atoms, 72 k-points) to 7.3 min (180 atoms, 9 k-points, cell with vacuum) on 16 vCPUs, summing to 30 min.", "r²SCAN single point with band energies, 5 runs (spin-polarised): from 12 s (36 atoms, 20 k-points, bands at 1 k-point) to 16 min (108 atoms, 24 k-points, bands at 29 k-points, cell with vacuum) on 16 vCPUs, summing to 25 min.", "HSE06 single point with band energies (36 atoms, 20 k-points, bands at 5 k-points, spin-polarised): 2.6 min on 16 vCPUs (Intel Xeon).", "HSE06 single point, 3 runs (spin-polarised, cell with vacuum): from 6.2 min (72 atoms, 8 k-points) to 19 min (108 atoms, 4 k-points) on 16 vCPUs, summing to 34 min.", "Together these used 42 vCPU-hours.", "These runs were for 3 cuts of its faces together."]}}